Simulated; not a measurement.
{"formula": "ZnS", "space_group": "P6_3mc", "property": "vacancy", "of": {"defect": "Zn vacancy", "site": ["Zn", "2b", "1/3", "2/3", 0.0626], "charge": 0}, "method": {"name": "r²SCAN supercell, relaxed in a fixed cell", "program": "dft", "known_error": "In 25 pure metals the vacancy's energy was 0.3 eV from the measured one on average and up to 1.1 eV off, and five vacancies other than O's in compounds with a gap were 0.2 to 1.1 eV too low; no alloy or metallic compound was checked, and of magnetic compounds only two oxides, whose O vacancies were 0.3 and 0.9 eV too high."}, "notes": ["It is in a supercell of 224 atoms that repeats every 10.1 Å.", "In the compound the chemical potential of Zn is at most its element's, and wherever it is lower, the vacancy costs less by as much.", "Only the neutral defect was calculated, though in a crystal with a gap a charged one may cost less.", "An element's sites are numbered in the order in which the structure lists them.", "The remaining notes are on the crystal's structure and ground state.", "The gap in r²SCAN is typically 20 to 30% too narrow, by our tests."], "caution": "Some of these results are doubtful; see the notes after them.", "values": {"formation_energy_with_its_atom_put_in_its_element_eV": 4.66, "the_same_with_no_atom_moved_eV": 4.8, "element_as": "hcp Zn (space group P6_3/mmc)", "change_of_net_moment_muB": null}, "structure": {"cell": {"a": 3.811, "c": 49.799}, "sites": [["Zn", "2a", 0, 0, 0], ["Zn", "2a", 0, 0, 0.1252], ["Zn", "2a", 0, 0, 0.3126], ["Zn", "2b", "1/3", "2/3", 0.0626], ["Zn", "2b", "1/3", "2/3", 0.2501], ["Zn", "2b", "1/3", "2/3", 0.4375], ["Zn", "2b", "1/3", "2/3", 0.6876], ["Zn", "2b", "1/3", "2/3", 0.875], ["S", "2a", 0, 0, 0.0469], ["S", "2a", 0, 0, 0.172], ["S", "2a", 0, 0, 0.3594], ["S", "2b", "1/3", "2/3", 0.1095], ["S", "2b", "1/3", "2/3", 0.297], ["S", "2b", "1/3", "2/3", 0.4844], ["S", "2b", "1/3", "2/3", 0.7345], ["S", "2b", "1/3", "2/3", 0.9219]], "relaxed_in": "r²SCAN", "starting_structure": "a measured one from the Crystallography Open Database"}, "ground_state": {"method": "r²SCAN", "program": "dft", "energy_above_hull_meV_per_atom": 0, "magnetic_order": "none"}, "notes_on_the_results": {"notes": ["Of the sites that DFT relaxed, the cheapest is Zn4.", "Relaxing moves the nearest atoms: 4 S by 0.05 Å inwards on average.", "It has a moment of 1.51 μB. This cell's electrons don't divide between the spins in whole numbers, as a lone defect's would, so its moment is unsure. The crystal's gap in r²SCAN is 2.71 eV, and the vacancy leaves 2.0 empty states about 0.1 eV above the valence band.", "A learned potential (PET-OMat) gave DFT its first guesses, and found no other low minimum by pushing the atoms around this vacancy. Four further starting structures for DFT, on three of the sites, had a new bond between two of the vacancy's anions. Those gave no clearly lower form. Also relaxed: Zn3 from its first guess, at the same energy (its largest move is Zn's 0.09 Å); Zn5 from its first guess, at the same energy (its largest move is Zn's 0.09 Å); Zn8 from its first guess, at the same energy (its largest move is Zn's 0.09 Å); Zn2, at the same energy; Zn7, 0.01 eV higher; Zn6, 0.01 eV higher; Zn1, 0.01 eV higher; Zn5 from a starting structure with bonded anions, 0.14 eV higher; Zn3 from a starting structure with bonded anions, 0.14 eV higher; Zn8 from a starting structure with bonded anions, 0.14 eV higher; Zn8 from a starting structure with bonded anions, 0.18 eV higher."]}, "run_times": {"this_property": ["Choice of a supercell: 1 s on 16 vCPUs (Intel Xeon).", "The learned potential PET-OMat, relaxations of a supercell with a vacancy (223 atoms, 8 defect positions): 4.6 min on 16 vCPUs (AMD EPYC).", "r²SCAN relaxation in a fixed cell, 21 runs (4 k-points): from 1.9 min (223 atoms, 4 steps) to 5.5 min (223 atoms, spin-polarised, 4 steps) on 16 vCPUs (AMD EPYC), summing to 74 min.", "r²SCAN single point, 40 runs (223 atoms, spin-polarised): from 2.1 min (4 k-points) to 14 min (9 k-points) on 16 vCPUs, summing to 3.5 h.", "r²SCAN single point, 2 runs (32 atoms): 46 s (28 k-points) and 1.7 min (63 k-points) on 4 vCPUs (Intel Xeon 6975P-C).", "Together these used 77 vCPU-hours.", "Its runs, timed or not, include those on the perfect crystal, but not any shared ones behind its element's energy."]}}